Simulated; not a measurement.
{"formula": "Pb5As3O9Cl", "space_group": "P6_3/m", "property": "core-level shift in X-ray photoemission", "of": {"line": "O 1s", "reference": "IrO₂, in space group 136"}, "method": {"name": "r²SCAN without spin–orbit coupling, with a core electron taken out of one atom in a supercell of 72 atoms, and the valence electrons relaxed (ΔSCF). Our own script subtracts the reference crystal's result", "program": "VASP 6.6.1, with our DFT code and pydefect 0.10.1 for a charged supercell's images", "known_error": "In our tests on 16 lines of oxides with a gap, 11 shifts were 0.4 to 1.5 eV above the measured ones, by 1.1 on average, and the others, which were Ti's and those of the narrow-gap Bi₂O₂Se, were up to 0.8 below them."}, "notes": ["The hole leaves the supercell charged. The screening part includes a correction of +0.37 eV for its periodic images, with the electrons' permittivity of 4.8 that our DFT code gives in r²SCAN.", "Counted from the valence band's top, as the known error's measurements of such crystals are too, a shift tells as much of that top as of the atom's charge. Counted from the Fermi level, as most spectra are, the line would lie higher by up to that top's real distance from the conduction band. The top is r²SCAN's, whose error differs between kinds of state, so a small shift between two crystals with unlike tops may be the functional's.", "The sites of O are numbered as the structure lists them, and a value without a site is the mean over its atoms.", "A positive shift is a higher binding energy than the reference's. The initial-state part is from the level's depth in the ground state, and the screening part is positive where the hole is screened less well than in the reference. Satellites, vibrations and surfaces are left out.", "The level's depth is from the crystal's own cell, and the screening part from two runs of the supercell with the same settings, with the hole and without. There the hole's atom is a species of its own, and the others may have softer PAW files.", "The reference was calculated at its measured structure.", "The remaining notes are on the crystal's structure and ground state.", "The gap in r²SCAN is typically 20 to 30% too narrow, by our tests.", "With spin–orbit coupling a gap in r²SCAN is usually too narrow, so it needn't be nearer the real one than the gap without."], "caution": "The crystal's structure or ground state is in some doubt; see the notes after the results.", "structure": {"cell": {"a": 10.394, "c": 7.064}, "sites": [["Pb", "4f", "1/3", "2/3", 0.0105], ["Pb", "6h", 0.0387, 0.2666, 0.25], ["As", "6h", 0.0156, 0.6007, 0.25], ["O", "6h", 0.1493, 0.5365, 0.25], ["O", "12i", 0.0954, 0.7243, 0.0603], ["Cl", "2b", 0, 0, 0]], "relaxed_in": "r²SCAN", "starting_structure": "a measured one from the Crystallography Open Database"}, "values": {"binding_energy_from_the_valence_band_top_eV": 528.53, "binding_energy_shift_eV": -1.47, "initial_state_part_eV": -2.56, "screening_part_eV": 1.09, "binding_energy_from_the_valence_band_top_by_site_eV": {"O1": 528.89, "O2": 528.36}, "binding_energy_shift_by_site_eV": {"O1": -1.11, "O2": -1.64}, "initial_state_part_by_site_eV": {"O1": -2.15, "O2": -2.76}, "screening_part_by_site_eV": {"O1": 1.04, "O2": 1.11}, "counted_from": "the valence band's top", "reference_counted_from": "the Fermi level"}, "ground_state": {"method": "r²SCAN", "program": "our DFT code", "energy_above_hull_meV_per_atom": 0, "magnetic_order": "none"}, "notes_on_the_results": {"notes": ["The remaining notes are on the crystal's structure and ground state.", "The ground state's band edges weren't searched for again with spin–orbit coupling, so its gap with that may be too wide."]}, "run_times": {"this_property": ["Our DFT code, r²SCAN DFPT permittivity and Born charges with their ground state (36 atoms, 36 k-points, further k-points of its own for the field's response): 50 s on 16 vCPUs (AMD EPYC).", "pydefect, image-charge correction: 2 s on 4 vCPUs (AMD EPYC).", "Its runs, timed or not, include those on its reference."]}}